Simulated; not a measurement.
{"formula": "Sr3Te4O11", "space_group": "P-1", "property": "Bader charges", "method": {"name": "r²SCAN, with Bader's analysis of the density", "program": "our DFT code", "known_error": "In our tests on over 100 crystals, our DFT code's and VASP's mean charges of an element differed by 0.01 e in the median, and by about 0.3 e at most, in perchlorates, where our DFT code's match a calculation with all the electrons."}, "notes": ["Sites are numbered by element in the order of the structure's list, and are given only where an element's atoms differ by 0.05 e or more.", "A Bader charge is not an oxidation state: in a salt it's usually smaller, and in an alloy it also counts how the atoms share the space.", "Our own script averages the atoms' charges, and gives any maximum of the density on a bond between two like atoms of a non-metal or metalloid to those atoms.", "The values leave out spin–orbit coupling.", "The remaining notes are on the crystal's structure and ground state.", "A measured crystal that otherwise matches it is reported with a distortion to a lower symmetry, which the calculated one lacks.", "The gap in r²SCAN is typically 20 to 30% too narrow, by our tests."], "structure": {"cell": {"a": 7.538, "b": 9.309, "c": 9.587, "alpha": 97.95, "beta": 109.67, "gamma": 101.84}, "sites": [["Sr", "2i", 0.1366, 0.4201, 0.1777], ["Sr", "2i", 0.2956, 0.5414, 0.6155], ["Sr", "2i", 0.3093, 0.0316, 0.1189], ["Te", "2i", 0.0138, 0.7521, 0.2735], ["Te", "2i", 0.077, 0.8592, 0.7005], ["Te", "2i", 0.4596, 0.1959, 0.547], ["Te", "2i", 0.4966, 0.6899, 0.0393], ["O", "2i", 0.0084, 0.9361, 0.8595], ["O", "2i", 0.026, 0.6489, 0.0988], ["O", "2i", 0.0474, 0.605, 0.3857], ["O", "2i", 0.1679, 0.2853, 0.4055], ["O", "2i", 0.1989, 0.7253, 0.7983], ["O", "2i", 0.2978, 0.3593, 0.8088], ["O", "2i", 0.3085, 0.8616, 0.333], ["O", "2i", 0.3967, 0.3185, 0.1101], ["O", "2i", 0.4296, 0.1014, 0.8945], ["O", "2i", 0.4395, 0.597, 0.3732], ["O", "2i", 0.4794, 0.8092, 0.6243]], "relaxed_in": "r²SCAN", "starting_structure": "a calculated one from the Alexandria database"}, "values": {"mean_charges_e": {"Sr": 1.68, "Te": 2.29, "O": -1.29}, "charges_of_unlike_sites_e": {"Te1": 2.32, "Te2": 2.24, "Te3": 2.31, "Te4": 2.28}, "mean_basin_volumes_Å3": {"Sr": 16.9, "Te": 19.9, "O": 15.6}}, "ground_state": {"method": "r²SCAN", "program": "our DFT code", "energy_above_hull_meV_per_atom": 0, "magnetic_order": "none"}, "run_times": {"this_property": ["Our DFT code, r²SCAN single point with Bader charges (36 atoms, 72 k-points): 38 s on 16 vCPUs (AMD EPYC)."]}}